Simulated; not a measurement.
{"formula": "Ti5Mn3", "space_group": "P4/mmm", "property": "plasma frequency and Fermi velocity", "method": {"name": "r²SCAN", "program": "The DFT code and BoltzTraP2 26.3.1", "known_error": "In our tests on 28 metals, its plasma frequencies missed the measured ones by 13% in the median and were mostly too high, most of all in the magnets Fe and FeSn, at 1.7 and 2.6 times the measured."}, "notes": ["BoltzTraP2 interpolated the bands from 180 irreducible k-points. The sums over the Fermi surface are at 300 K, without spin–orbit coupling. The plasma frequency is Drude's, unscreened. All electrons are taken to have one mean free path λ, which isn't calculated. Correlations that make electrons heavier are left out.", "These are the figures of the magnetic order that is given, and can change much with that order.", "The remaining notes are on the crystal's structure and ground state.", "r²SCAN can give a metal moments that are too large, or that the real one lacks, and can choose the wrong order."], "structure": {"cell": {"a": 3.021, "c": 12.645}, "sites": [["Ti", "1a", 0, 0, 0], ["Ti", "2g", 0, 0, 0.2288], ["Ti", "2h", 0.5, 0.5, 0.3888], ["Mn", "1b", 0, 0, 0.5], ["Mn", "2h", 0.5, 0.5, 0.121]], "relaxed_in": "r²SCAN", "starting_structure": "a calculated one from the Alexandria database"}, "values": {"plasma_frequency_eV": 3.59, "rms_fermi_velocity_1e5_m_per_s": 3.18, "resistivity_times_mean_free_path_1e-16_ohm_m2": 13.2, "lowest_plasma_frequency_eV": 2.34, "highest_plasma_frequency_eV": 4.07, "resistivity_times_mean_free_path_along_best_axis_1e-16_ohm_m2": 10.1, "resistivity_times_mean_free_path_along_worst_axis_1e-16_ohm_m2": 33.4, "spin_polarisation_of_current_percent": 50}, "ground_state": {"method": "r²SCAN", "program": "dft", "energy_above_hull_meV_per_atom": 24, "magnetic_order": "ferrimagnetic"}, "notes_on_the_results": {"notes": ["The plasma frequency is 4.07 eV in the ab plane and 2.34 along c, with a root mean square of 3.59.", "The resistivity times λ is 10.1 × 10⁻¹⁶ Ω m² in the ab plane and 33.4 along c, with a harmonic mean of 13.2.", "The mean plasma frequency is 3.11 eV for the majority spin and 1.79 eV for the minority spin, which add in squares. In these sums the two spins have 0.60 and 0.10 states per eV and atom, with root-mean-square velocities of 2.97 and 4.25 × 10⁵ m/s. With one relaxation time, the current's spin polarisation is 50%, in favour of the majority spin."]}, "run_times": {"this_property": ["r²SCAN single point with band energies, 3 runs (8 atoms, 768 k-points, spin-polarised): from 12 s (bands at 84 k-points) to 19 s (bands at 320 k-points) on 16 vCPUs (AMD EPYC), summing to 45 s.", "BoltzTraP2, band interpolation and Boltzmann transport, 2 runs (8 atoms): 7 s (18 bands, 84 irreducible k-points) and 7 s (17 bands, 180 irreducible k-points) on 4 vCPUs (AMD EPYC).", "Together these used 13 vCPU-minutes."]}}